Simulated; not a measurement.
{"formula": "GdPt2Si", "space_group": "Pnma", "property": "relaxed structure and formation energy", "method": {"name": "r²SCAN", "program": "our DFT code", "known_error": "On alloys and other crystals with few anions or none in our tests, it missed measured formation enthalpies by 0.05 eV per atom and volumes by 1.5% on average. Its competing phases and elements may have used one too. Put on one zero, their energies agreed within 0.13 meV per atom in nine of ten, but about one magnetic run in fifty ended in another state."}, "notes": ["A learned potential took the relaxation's first steps, and DFT finished it. No distortion of lower symmetry was looked for, except any that an order of spins or orbitals brings, so the crystal may be unstable against one.", "The values with spin–orbit coupling rest on a further run, with no atom moved and the spins started along c. All the others leave it out. In our tests on six compounds, our DFT code and VASP differed by 0.01 eV per atom on average in the coupling's effect on the formation energy.", "The hull is built from a list of measured and predicted phases of these elements, in the same method. Most of those were relaxed by a learned potential and then loosely by DFT, which in a few left the potential's cell as it was.", "In our tests the cohesive energies of 22 transition metals missed by 0.4 eV per atom on average, and a compound carries its elements' errors in proportion.", "The states at the Fermi level are averaged over about 0.1 eV.", "The formation energy is relative to ferromagnetic hcp Gd, fcc Pt and diamond Si.", "r²SCAN can choose the wrong magnetic order in a metal."], "caution": "Some of these results are doubtful; see the notes after them.", "structure": {"cell": {"a": 7.387, "b": 6.91, "c": 5.561}, "sites": [["Gd", "4c", 0.0271, 0.25, 0.1383], ["Pt", "8d", 0.1786, 0.0512, 0.5911], ["Si", "4c", 0.377, 0.25, 0.861]], "relaxed_in": "r²SCAN", "before_relaxation": {"source": "a calculated one from the Materials Project", "space_group": "Pnma", "cell": {"a": 7.377, "b": 6.912, "c": 5.572}, "sites": [["Gd", "4c", 0.0269, 0.25, 0.1384], ["Pt", "8d", 0.179, 0.0514, 0.5912], ["Si", "4c", 0.377, 0.25, 0.8616]]}}, "values": {"formation_energy_eV_per_atom": -1.193, "energy_above_hull_meV_per_atom": 3, "cohesive_energy_eV_per_atom": 6.21, "band_gap_eV": 0.0, "states_at_fermi_level_per_eV_per_atom": 0.36, "unenhanced_sommerfeld_coefficient_mJ_per_K2_per_mol_of_atoms": 0.85, "density_g_per_cm3": 13.47, "volume_Å3_per_atom": 17.74, "magnetic_order": "ferromagnetic", "kind_of_order_is_decided_in_this_method": false, "net_moment_μB_per_formula_unit": 7.18, "formation_energy_with_spin_orbit_eV_per_atom": -1.17, "band_gap_with_spin_orbit_eV": 0.0, "states_at_fermi_level_with_spin_orbit_per_eV_per_atom": 0.35, "dimensions_of_bonding": 3, "is_polar": false, "nearest_neighbours_Å": {"Pt–Si": 2.48, "Gd–Pt": 2.98}, "neighbours": {"Gd": "10 Pt at 2.98 to 3.52 Å, 3 Si (1 at 2.99, 1 at 3.00 and 1 at 3.01 Å) and 4 Gd (2 at 3.80 and 2 at 3.90 Å) [2 more Si at 3.74 Å]", "Pt": "3 Si (1 at 2.48, 1 at 2.51 and 1 at 2.63 Å), 4 Pt (1 at 2.75, 1 at 2.91 and 2 at 3.06 Å) and 5 Gd at 2.98 to 3.52 Å", "Si": "6 Pt (2 at 2.48, 2 at 2.51 and 2 at 2.63 Å) and 3 Gd (1 at 2.99, 1 at 3.00 and 1 at 3.01 Å)"}, "shortest_distances_of_other_pairs_Å": {"Si–Si": 3.89}, "lowest_mixture_of_other_formulas": [{"formula": "Gd2Pt3Si2", "space_group": "Pbam", "share_of_atoms": 0.583, "formation_energy_eV_per_atom": -1.233, "structure_is_by_analogy": true}, {"formula": "GdPt3Si", "space_group": "P4mm", "share_of_atoms": 0.417, "formation_energy_eV_per_atom": -1.144, "structure_is_by_analogy": true}], "energy_above_that_mixture_meV_per_atom": 3}, "notes_on_the_results": {"notes": ["Learned potentials relaxed some other structures of this formula and put them higher, and DFT didn't calculate them. The nearest is in space group P6_3/mmc, and is estimated to lie about 105 meV per atom higher.", "The relaxed crystal is itself among the listed phases, one from the Materials Project, and the Materials Project or the COD lists a sample in its space group.", "The magnetic order is undecided, since the lowest states are too close to rank with confidence."]}, "run_times": {"relaxation_and_ground_state": ["Our DFT code, r²SCAN single point (16 atoms, 36 k-points, spin-polarised): 22 s on 4 vCPUs (AMD EPYC).", "Our DFT code, r²SCAN single point, 19 runs (spin-polarised): from 12 s (16 atoms, 180 k-points, light settings) to 2.2 min (32 atoms, 80 k-points, light settings) on 16 vCPUs (AMD EPYC), summing to 14 min.", "Our DFT code, r²SCAN relaxation (16 atoms, 144 k-points, spin-polarised, 5 steps): 38 s on 16 vCPUs (AMD EPYC).", "Our DFT code, r²SCAN single point with band energies (16 atoms, 360 k-points, bands at 170 k-points, spin-polarised): 55 s on 16 vCPUs (AMD EPYC).", "Our DFT code, r²SCAN single point with density of states (16 atoms, 72 k-points, 576-point k-mesh for the density of states, spin-polarised): 30 s on 16 vCPUs (AMD EPYC).", "Our DFT code, r²SCAN+SOC single point with density of states (16 atoms, 72 k-points, 576-point k-mesh for the density of states): 8.1 min on 16 vCPUs (AMD EPYC).", "Together these used 6.5 vCPU-hours."]}}